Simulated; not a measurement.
{"formula": "AgInSe2", "space_group": "I-42d", "property": "surface energy and band edges", "of": {"face": "(1 1 0)", "termination": "AgInSe2, with AgInSe2 at 2.17 Å beneath it as cut"}, "method": {"name": "r²SCAN+rVV10 on a slab, with HSE06 for the band edges that are marked so", "program": "dft", "known_error": "In our tests on ten faces, ionisation energies were on average 0.4 eV off in HSE06 and 0.8 in r²SCAN, and up to 1.1 and 1.7 too low (MgO), and seven faces' affinities 0.3 and 0.4 eV off on average, and up to 0.9 and 1.2; the surface energy is untested."}, "notes": ["The cut breaks 3.9 Ag–Se (2.64 Å) and 3.9 In–Se (2.60 Å) bonds per nm², for the two new faces together.", "The slab is bare and stoichiometric. A learned potential (PET-OMat) chose its cut and starting positions, from which r²SCAN+rVV10 relaxed it, with its middle held. A reconstruction may have been missed.", "The remaining notes are on the crystal's structure and ground state.", "r²SCAN+rVV10 puts Cu's and Ag's filled d levels too high, so such a compound's gap is typically 0.6 to 1.1 eV too narrow, and can close."], "structure": {"cell": {"a": 6.124, "c": 11.774}, "sites": [["Ag", "4a", 0, 0, 0], ["In", "4b", 0, 0, 0.5], ["Se", "8d", 0.2556, 0.25, 0.125]], "relaxed_in": "r²SCAN+rVV10", "starting_structure": "a measured one from the Crystallography Open Database", "slab": {"atoms": 40, "thickness_A": 21.7, "surface_cell": {"a": 7.31, "b": 7.31, "gamma": 107.3}}}, "values": {"surface_energy_J_per_m2": 0.46, "ionisation_energy_eV": 5.6, "electron_affinity_eV": 5.24, "ionisation_energy_hse06_eV": 5.95, "electron_affinity_hse06_eV": 5.02, "gap_at_face_eV": 0.36, "tensile_surface_stress_averaged_over_directions_N_per_m": 0.6, "outer_atoms_move_out_from_slab_middle_A": {"Se": {"least": -0.02, "greatest": 0.47}, "In": -0.6, "Ag": -0.67}}, "ground_state": {"method": "r²SCAN+rVV10", "program": "dft", "energy_above_hull_meV_per_atom": 0, "magnetic_order": "none"}, "run_times": {"this_property": ["The learned potential PET-OMat, first guess at the structure, which DFT may not use (8 atoms): 9 s on 4 vCPUs (AMD EPYC).", "The learned potential PET-OMat, screening and relaxations of candidate slabs, 3 runs (at most 128 atoms): from 29 s (1 face) to 5.2 min (13 faces) on 16 vCPUs, summing to 6.4 min.", "r²SCAN+rVV10 single point, 10 runs: from 10 s (8 atoms, 160 k-points) to 4.8 min (40 atoms, 16 k-points, cell with vacuum) on 16 vCPUs, summing to 17 min.", "r²SCAN+rVV10 single point, 3 runs: from 29 s (8 atoms, 128 k-points) to 3.1 min (24 atoms, 9 k-points, cell with vacuum) on 4 vCPUs (AMD EPYC), summing to 4.1 min.", "r²SCAN+rVV10 relaxation in a fixed cell, 6 runs (cell with vacuum): from 2.8 min (24 atoms, 16 k-points, 5 steps) to 48 min (64 atoms, 8 k-points, 6 steps) on 16 vCPUs, summing to 79 min.", "r²SCAN+rVV10 single point with band energies, 3 runs (cell with vacuum): from 2.3 min (32 atoms, 20 k-points, bands at 20 k-points) to 8.9 min (64 atoms, 10 k-points, bands at 14 k-points) on 16 vCPUs (AMD EPYC), summing to 14 min.", "r²SCAN+rVV10 single point with band energies, 2 runs (8 atoms, bands at 1 k-point): 16 s (75 k-points) and 28 s (5×5×5 k-mesh) on 4 vCPUs (AMD EPYC).", "HSE06 single point, 4 runs: from 20 s (8 atoms, 75 k-points) to 9.1 min (24 atoms, 9 k-points, cell with vacuum) on 16 vCPUs (AMD EPYC), summing to 17 min.", "HSE06 single point (40 atoms, 3 k-points, cell with vacuum): 18 min on 32 vCPUs (Intel Xeon).", "Together these used 45 vCPU-hours.", "These runs were for 3 cuts of its faces together."]}}